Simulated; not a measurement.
{"formula": "LaZrSbO6", "space_group": "P-31c", "property": "spin–orbit splittings at the band edges", "method": {"name": "r²SCAN with spin–orbit coupling", "program": "dft", "known_error": "In our tests on 11 semiconductors with no atom heavier than tellurium, r²SCAN's split-off energies were typically 5% under the measured ones (in Carrier and Wei, arXiv:cond-mat/0403409), while its gaps are usually too narrow, and its spin splittings have had only one test against measurement (Sakano et al., arXiv:1205.3005)."}, "notes": ["The bands, and so the gap, were made self-consistent with spin–orbit coupling, with no atom moved.", "The crystal has an inversion, which with time reversal keeps every level twofold, so no band's spins are split.", "The remaining notes are on the crystal's structure and ground state.", "The gap in r²SCAN is typically 20 to 30% too narrow, by our tests."], "values": {"r²SCAN_gap_without_the_coupling_eV": 4.3, "r²SCAN_gap_with_the_coupling_eV": 4.3, "valence_top_at": "M", "conduction_bottom_at": "Γ", "valence_spin_splitting_meV": 0, "valence_spin_splitting_coefficient_α_eV_Å": 0, "conduction_spin_splitting_meV": 0, "conduction_spin_splitting_coefficient_α_eV_Å": 0}, "structure": {"cell": {"a": 5.422, "c": 10.268}, "sites": [["La", "2b", 0, 0, 0], ["Zr", "2c", "1/3", "2/3", 0.25], ["Sb", "2d", "2/3", "1/3", 0.25], ["O", "12i", 0.0158, 0.3753, 0.6422]], "relaxed_in": "r²SCAN", "starting_structure": "a calculated one from the Alexandria database"}, "ground_state": {"method": "r²SCAN", "program": "dft", "energy_above_hull_meV_per_atom": 48, "magnetic_order": "none"}, "notes_on_the_results": {"notes": ["Without the coupling, neither edge is a threefold level that lies clear of the other bands, so no split-off energy is given."]}, "run_times": {"this_property": ["r²SCAN+SOC single point with band energies (18 atoms, 48 k-points, with a search for the band edges over many further k-points): 24 s on 16 vCPUs (AMD EPYC)."]}}